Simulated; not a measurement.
{"formula": "C4H7ON", "space_group": "P-1", "property": "lattice thermal conductivity", "of": {"temperature_K": 600}, "method": {"name": "the phonons' Boltzmann equation with three-phonon, four-phonon and isotope scattering, and wave-like tunnelling between branches, on forces from r²SCAN+rVV10", "program": "The DFT code, phono3py 4.13 and FourPhonon 1.3, with our own scripts for the force constants", "known_error": "In our tests near 300 K, some in PBEsol, crystals that were too anharmonic for this method or had imaginary modes came out at 0.3 to 4 times the measured value."}, "notes": ["An element's sites are numbered in the order in which the structure lists them.", "Wavevectors q are in the reciprocal axes of the conventional cell.", "The remaining notes are on the crystal's structure and ground state.", "In a crystal of molecules, the gap in r²SCAN+rVV10 was typically 35 to 45% narrower than by G₀W₀ in our tests."], "caution": "Some of these results are doubtful; see the notes after them.", "structure": {"cell": {"a": 4.809, "b": 6.303, "c": 7.271, "alpha": 84.56, "beta": 74.54, "gamma": 71.43}, "sites": [["C", "2i", 0.1359, 0.1268, 0.3003], ["C", "2i", 0.1149, 0.4866, 0.695], ["C", "2i", 0.1994, 0.4842, 0.1775], ["C", "2i", 0.3293, 0.2327, 0.1379], ["H", "2i", 0.0887, -0.0155, 0.2544], ["H", "2i", 0.187, 0.5892, 0.0499], ["H", "2i", 0.245, 0.0723, 0.4179], ["H", "2i", 0.3045, 0.1986, -0.0003], ["H", "2i", 0.3261, 0.5441, 0.2547], ["H", "2i", 0.3304, 0.7053, 0.5379], ["H", "2i", 0.4316, 0.8352, 0.8635], ["O", "2i", 0.3139, 0.3052, 0.6493], ["N", "2i", 0.1426, 0.6893, 0.6387]], "relaxed_in": "r²SCAN+rVV10", "starting_structure": "a measured one from the Crystallography Open Database"}, "values": {"conductivity_W_per_m_K": null}, "ground_state": {"method": "r²SCAN+rVV10", "program": "dft", "energy_above_hull_meV_per_atom": 101, "magnetic_order": "none"}, "notes_on_the_results": {"notes": ["The conductivity isn't settled, since the calculation gives its phonons a mean width of 32.6% of their frequencies, counting none as over 100%, which is too wide for the method, whose limit is 8%. That width may be the method's error, since the crystal has stiff bonds, with phonons up to 3302 cm⁻¹, and where such bonds swing, as in a molecular ion, this method can overstate four-phonon scattering. Without four-phonon scattering, whose calculated rates are unsure once they are so high, the mean width would be 4.4%. The fitted force constants give no imaginary phonon.", "Much of the heat would pass by tunnelling between modes, which this method overestimates in a crystal of weakly bound layers, chains or molecules. The solution itself came to 3.78 W/(m K), as a mean over directions. That and the figures below may be far off, and count as no values. In our tests, crystals that were too anharmonic mostly came out at 0.4 to 0.9 times their measured conductivities, but CuI at 4 times. The force constants were fitted to the forces in 142 randomly displaced supercells, with Born charges found by perturbation theory with r²SCAN.", "By direction, the solution came to 4.16 W/(m K) along a, 3.42 along b and 4.67 along c, and its principal values are 2.72, 3.27 and 5.35. The lowest lies 29° from the normal to b and c. The lowest isn't settled, since much of it is tunnelling between modes, which this method overestimates across weakly bound layers or chains. The middle principal value, 3.27, may be too high, since 94% of it is tunnelling between modes, which this method overestimates across weakly bound chains or molecules.", "The heat capacity is 3.02 MJ/(m³ K). In displacements as large as classical thermal motion's, the cubic forces are 17% of the harmonic ones. The strongest bonds set that figure, which says little of a loosely held atom. Over all the modes, most of which carry little heat, the phonons' widths are on average 32.6% of their frequencies, and would be 4.4% without four-phonon scattering. Four-phonon collisions make 39% of the scattering of those that carry the heat.", "Half of the heat is carried by phonons below 49 cm⁻¹, and nine tenths below 89, in a spectrum that reaches 3302 and whose widest gap runs from 1730 to 3031. Half is carried by free paths of over 2.7 nm, in modes that hold 0.48% of the heat capacity. Half is carried by phonons that are faster than 2.8 km/s, and half by those that live longer than 0.95 ps. These medians follow whichever modes still carry the heat, so more scattering can raise them.", "By frequency, in steps of 20 cm⁻¹ from zero, the shares of the heat are 6, 29, 39, 14, 4, 3 and 1%, with 4% above 140. By branch, counted from the lowest at each wavevector, the first 6 carry 31, 26, 32, 2, 2 and 3%, and the other 72 together 5%.", "These are the 8 modes with the largest shares of the heat on this mesh of 245 wavevectors, each with its number of equivalent wavevectors, its frequency, speed and lifetime, and their joint share: branch 3 at q = (0, 0, 1/5), ×2, 41 cm⁻¹, 4.9 km/s, 2.0 ps, 6.7%; branch 3 at q = (1/7, 1/7, 0), ×2, 53 cm⁻¹, 4.7 km/s, 1.4 ps, 4.3%; branch 3 at q = (0, 1/7, 0), ×2, 35 cm⁻¹, 4.5 km/s, 1.9 ps, 4.2%; branch 3 at q = (1/7, 0, 0), ×2, 54 cm⁻¹, 4.5 km/s, 1.0 ps, 3.0%; branch 3 at q = (0, 1/7, 1/5), ×2, 54 cm⁻¹, 4.4 km/s, 1.0 ps, 2.3%; branch 2 at q = (0, 0, 1/5), ×2, 28 cm⁻¹, 3.0 km/s, 1.8 ps, 2.2%; branch 1 at q = (1/7, 1/7, 1/5), ×2, 14 cm⁻¹, 2.7 km/s, 2.2 ps, 2.1%; branch 3 at q = (1/7, 0, 1/5), ×2, 49 cm⁻¹, 3.8 km/s, 1.0 ps, 2.0%. The modes nearest Γ also stand for the longer waves that the mesh misses, so their shares, and those of the lowest frequencies, depend on the mesh. The four-phonon rates are sampled at random, so the lifetime and share of a mode that is scattered mostly that way can be far off.", "It would be 7% higher without four-phonon scattering, the same with one isotope of each element, and the same by relaxation times. Tunnelling between modes gives 94% of it, or 3.6 W/(m K), which is left out of the shares of the heat above. In grains of 100 nm, whose walls scatter every phonon, it is 3.77 W/(m K), or 100% as much. That includes 3.6 W/(m K) of tunnelling, which was calculated again with the walls' scattering added to the modes' widths. Of the heat in those grains, tunnelling aside, half is carried below 49 cm⁻¹ and nine tenths below 91, and the lowest three branches carry 88%. Tunnelling isn't calculated again for the mean values without four-phonon scattering and with one isotope of each element, but is held at 3.6 W/(m K).", "By the fitted force constants, the lowest optical mode at Γ is 76 cm⁻¹, with 40% of its kinetic energy on C (32% on C1), 32% on O, 14% on H and 13% on N; and the lowest mode of the waves that double the cell, at q = (0, 1/2, 0), is 19 cm⁻¹, moving the atoms mostly along a, with 56% of its kinetic energy on C (15% on C3 and 15% on C2), 20% on O and 16% on N. Under 40 cm⁻¹ the fit can be off by tens of cm⁻¹, and can hide a weak instability. A mode can be low because its atoms are heavy, so these shares needn't show which atom is held most loosely.", "At 600 K its phonons are strongly damped. Heat then also shifts their frequencies, which is left out, and can change the value by a third or more. The widths and the four-phonon share may be too high, and the conductivity too low, since the crystal has stiff bonds, with phonons up to 3302 cm⁻¹, and where such bonds swing, as in a molecular ion, this method can overstate four-phonon scattering. Hydrogen's zero-point motion is large, and its effect on the force constants is left out. In our test, r²SCAN gave LiH 1.5 times its measured conductivity, and NaH 3 times a pressed pellet's.", "In its harmonic spectrum, by frozen waves, a mode at Γ or on the zone's boundary is too soft, beside the calculation's noise, to be sure of its frequency or that it's real.", "The remaining notes are on the crystal's structure and ground state.", "Its volume ends 7% smaller and its cell's c ends 6% shorter than in the measured structure from which it began. The calculation leaves out thermal and zero-point expansion."]}, "run_times": {"this_property": ["Drawing of randomly displaced supercells: 9 s on 4 vCPUs (Intel Xeon).", "r²SCAN+rVV10 single point, 146 runs: from 4 s (104 atoms, 4 k-points) to 20 s (130 atoms, 2×2×2 k-mesh) on 16 vCPUs (Intel Xeon), summing to 20 min.", "r²SCAN DFPT permittivity and Born charges with their ground state (26 atoms, 60 k-points, further k-points of its own for the field's response): 16 s on 16 vCPUs (Intel Xeon).", "phono3py and FourPhonon, phonon Boltzmann transport with three-phonon scattering and randomly sampled four-phonon processes, after a fit of force constants to given forces (26 atoms, 245 three-phonon q-points): 20 min on 16 vCPUs (AMD EPYC).", "Together these used 11 vCPU-hours."]}}